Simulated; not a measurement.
{"material": "amorphous SiO₂/largely crystalline HfO₂ with an oxide layer of 75% Be and 25% Li", "family": "dipole layers between amorphous silica and largely crystalline hafnia", "design": {"dopant": "Li", "codopant": "Be", "share": 75}, "added_cations_1e14_per_cm2": {"Be": 5.44, "Li": 1.81}, "method": "Learned potentials made this structure. NEP89 quenched the two films, and PET-MAD relaxed them, and then, with every mass set to 25 u, melted the middle of the stack at 5000 K, held it at 3200 K for 4.5 ps, cooled it to 1400 K in 9 ps and then to 100 K, and relaxed it. r²SCAN at 500 eV (PAW, Γ point, dipole correction) then relaxed it for up to 12 steps, towards 0.12 eV/Å. Atoms tagged 0 stayed where the potentials put them, and those tagged 2 moved as one body. The undoped stacks' and crystalline oxides' values were calculated beforehand in the DFT code, with the same PAW files. A threshold shift is the vacuum step of a blank, which is the same stack with a layer of HfO₂, less this stack's.", "check_against_measurements": "This method missed its check: for six elements, differences between mean shifts were 0.32 V off, where 0.25 was allowed and predicting no change gives 0.44. That supports a large change's direction, and not its size. The other quantities are unchecked. No measured shift was compared for Be. No measured shift was compared for Li.", "limits": "There is no silicon channel, gate metal or fixed charge, and the layer was put at the interface by hand. The potentials have no explicit long-range electrostatics. PET-MAD's energies favour large dipoles more than r²SCAN's do, so it probably exaggerates differences between layers. The slab's free faces can set its gap. The melt's height is fixed by an assumed volume for each oxide, which the added thickness mostly repeats.", "note": "This is one small glass. Its step scatters from glass to glass by 0.6 to 1.2 V, depending on the layer, so only the mean of many is a prediction. A state's shares are as the DFT code divides it among the atoms, and another division would give other shares.", "zero_of_the_shifts": "The blank only adds HfO₂ to HfO₂, which should shift nothing, yet its vacuum step lies 0.26 ± 0.05 V from that of the stack with no layer, for an unknown cause. So the zero of these shifts is unsure by about that much, and those from the blank were mostly more negative than the measured ones. This layer's mean shift is negative from the blank and positive from the stack with no layer, so the calculation doesn't show which way it moves a threshold.", "threshold_shift_of_all_cells_V": {"mean": -0.21, "standard_error": 0.079, "cells": 128, "mean_from_the_stack_with_no_layer": 0.055}, "r2SCAN": {"vacuum_step_hafnia_less_silica_eV": -2.196, "slab_gap_eV": 4.044, "highest_filled_state_shares": {"O": 0.93, "Si": 0.03, "Hf": 0.01, "Be": 0.03, "Li": 0.0}, "lowest_empty_state_shares": {"O": 0.44, "Si": 0.0, "Hf": 0.56, "Be": 0.0, "Li": 0.0}, "threshold_shift_V": 0.251, "largest_force_left_eV_per_angstrom": 0.118, "dopants": {"Be": {"effective_coordination_number": 2.9, "oxygen_bond_angstrom": 1.548, "share_of_its_oxygens_on_Si": 0.5, "share_of_its_oxygens_on_Hf": 0.5}, "Li": {"effective_coordination_number": 3.14, "oxygen_bond_angstrom": 1.999, "share_of_its_oxygens_on_Si": 0.71, "share_of_its_oxygens_on_Hf": 0.57}}, "Si_O_Si_bridges": 39, "oxygens_on_one_Si": 18, "O_O_bonds": 0}, "structure_from_the_learned_potentials": {"cell_angstrom": [10.5, 10.5, 28.0], "elements": "O O O O O Si Si O Si Si Si Si O O O O O O Si O O O Si O Si Si O Si Si O O O O O O Si O O O O Si O O O O Si Si Si O O O Si Si Si O O O O O O O Si O O O Si O O Si Si O O Hf Hf O Hf Hf O Hf O O O O O Hf O O O O Hf O O Hf Hf Hf Hf Hf O Hf O O Hf Hf O O O O O O O O Hf O O Hf O Hf O O O O O Hf O O Hf O O O O O Hf O O O O Hf O Hf O O O Hf O O Be Li O O Be Li O Be O O Be O Be Be", "tags": "111000101010110100111100010011000101110011101011010100111101110001110000212121122211121111122121111122212111222222222221211111122122211121121222111111111111111", "positions_angstrom": [[6.452, 9.27, 12.048], [1.478, 7.62, 10.279], [0.182, 4.241, 12.0], [3.056, 2.138, 5.502], [9.836, 2.84, 7.795], [6.588, 8.017, 8.752], [9.27, 6.319, 14.187], [6.633, 6.939, 7.548], [2.828, 8.217, 9.593], [5.746, 5.693, 7.06], [6.848, 3.002, 11.321], [9.728, 3.36, 6.241], [10.17, 8.061, 8.594], [1.67, 4.224, 14.344], [7.892, 8.933, 8.597], [1.902, 10.445, 11.368], [4.562, 0.267, 6.67], [6.863, 2.815, 7.735], [9.305, 4.929, 11.613], [10.173, 0.883, 12.457], [9.573, 6.278, 10.686], [6.385, 7.313, 10.175], [1.737, 2.535, 6.336], [1.404, 1.349, 7.412], [3.181, 6.99, 6.915], [0.155, 6.9, 9.634], [0.522, 5.616, 8.744], [4.098, 9.515, 7.536], [1.225, 9.886, 15.715], [3.502, 9.646, 13.342], [2.936, 9.624, 8.688], [5.341, 8.984, 8.425], [10.031, 4.957, 6.366], [9.898, 9.728, 10.503], [1.696, 6.51, 6.514], [0.351, 0.426, 11.109], [3.754, 8.618, 10.888], [5.258, 6.709, 12.333], [3.284, 7.019, 8.55], [5.412, 4.876, 8.421], [3.387, 9.967, 11.762], [0.492, 1.567, 9.936], [8.195, 3.866, 10.952], [1.871, 3.975, 7.104], [5.795, 2.911, 10.066], [6.883, 3.196, 6.14], [1.53, 7.424, 14.2], [3.13, 3.759, 14.719], [3.531, 8.483, 6.413], [3.317, 3.834, 16.349], [0.426, 2.668, 5.38], [4.309, 6.486, 13.582], [5.512, 3.273, 8.535], [0.095, 1.511, 8.368], [8.257, 7.489, 14.669], [8.075, 2.98, 16.592], [1.2, 9.031, 14.343], [1.866, 6.876, 15.679], [6.562, 4.777, 6.011], [4.589, 0.578, 11.587], [8.672, 0.873, 14.885], [9.355, 9.418, 8.995], [9.449, 0.382, 8.27], [4.343, 6.039, 6.335], [8.344, 2.953, 5.533], [6.051, 0.273, 12.307], [5.847, 0.503, 13.981], [8.565, 5.466, 13.0], [0.892, 5.282, 7.206], [4.426, 1.811, 6.293], [4.299, 2.592, 7.716], [5.72, 2.302, 5.445], [7.348, 1.981, 22.19], [0.98, 2.614, 18.721], [2.096, 0.838, 22.609], [0.152, 8.475, 18.471], [3.848, 1.988, 22.189], [5.425, 9.946, 18.954], [6.846, 1.12, 15.826], [2.092, 6.092, 22.617], [0.345, 3.241, 20.611], [9.096, 8.531, 22.559], [4.946, 7.19, 14.89], [0.089, 9.256, 16.651], [4.143, 3.746, 18.328], [5.6, 0.838, 22.613], [2.826, 1.799, 18.367], [2.786, 6.951, 13.293], [2.108, 4.323, 18.961], [7.745, 2.499, 18.618], [9.803, 1.77, 18.13], [0.343, 5.767, 20.803], [3.843, 7.242, 22.187], [9.989, 2.27, 15.983], [9.096, 9.899, 21.08], [6.593, 7.36, 15.884], [7.235, 9.174, 18.279], [0.423, 6.479, 18.017], [9.04, 5.655, 17.399], [5.892, 7.537, 17.801], [9.093, 6.09, 22.62], [0.345, 1.984, 22.19], [5.597, 9.902, 21.084], [7.152, 5.424, 16.385], [5.595, 6.094, 22.616], [3.514, 2.301, 14.159], [7.469, 0.691, 17.73], [8.557, 7.524, 17.762], [7.348, 0.516, 20.792], [5.595, 3.28, 22.564], [9.096, 3.276, 22.572], [2.095, 9.905, 21.081], [2.092, 8.533, 22.553], [0.344, 8.493, 20.6], [7.346, 7.238, 22.189], [0.344, 0.52, 20.794], [9.095, 4.648, 21.098], [7.355, 3.239, 20.611], [5.592, 8.534, 22.559], [3.669, 5.897, 17.736], [3.846, 8.494, 20.601], [0.963, 0.973, 15.56], [1.89, 5.452, 17.0], [1.966, 9.602, 18.847], [9.916, 2.894, 14.111], [3.911, 0.473, 14.715], [0.597, 3.692, 17.015], [7.35, 8.488, 20.603], [3.844, 5.766, 20.804], [6.2, 3.078, 15.016], [3.849, 0.52, 20.797], [5.595, 4.654, 21.094], [2.097, 3.279, 22.564], [5.527, 5.026, 19.029], [8.888, 4.325, 18.904], [4.895, 0.655, 16.462], [0.344, 7.24, 22.186], [9.694, 5.463, 15.52], [3.673, 10.498, 18.088], [9.094, 0.833, 22.61], [9.122, 9.638, 19.037], [7.347, 5.766, 20.803], [2.092, 4.652, 21.093], [3.847, 3.241, 20.607], [7.098, 1.463, 11.845], [5.579, 3.77, 13.781], [8.79, 9.308, 15.152], [7.052, 9.338, 16.188], [5.813, 2.662, 18.124], [0.496, 3.793, 13.402], [5.819, 5.604, 10.903], [6.041, 3.869, 12.386], [5.035, 6.348, 18.314], [2.797, 9.887, 16.236], [0.159, 6.872, 13.563], [7.042, 3.965, 15.925], [4.283, 4.801, 14.025], [9.432, 1.501, 13.558], [5.911, 7.924, 11.53]]}, "structure_after_r2SCAN": {"cell_angstrom": [10.5, 10.5, 28.0], "elements": "O O O O O Si Si O Si Si Si Si O O O O O O Si O O O Si O Si Si O Si Si O O O O O O Si O O O O Si O O O O Si Si Si O O O Si Si Si O O O O O O O Si O O O Si O O Si Si O O Hf Hf O Hf Hf O Hf O O O O O Hf O O O O Hf O O Hf Hf Hf Hf Hf O Hf O O Hf Hf O O O O O O O O Hf O O Hf O Hf O O O O O Hf O O Hf O O O O O Hf O O O O Hf O Hf O O O Hf O O Be Li O O Be Li O Be O O Be O Be Be", "tags": "111000101010110100111100010011000101110011101011010100111101110001110000212121122211121111122121111122212111222222222221211111122122211121121222111111111111111", "positions_angstrom": [[6.378, 9.43, 12.06], [1.47, 7.624, 10.262], [0.082, 4.491, 11.926], [3.056, 2.138, 5.502], [9.836, 2.84, 7.795], [6.588, 8.017, 8.752], [9.122, 6.615, 14.106], [6.633, 6.939, 7.548], [2.821, 8.228, 9.59], [5.746, 5.693, 7.06], [6.756, 3.142, 11.321], [9.728, 3.36, 6.241], [10.219, 8.127, 8.541], [1.492, 4.474, 14.291], [7.892, 8.933, 8.597], [1.82, 10.488, 11.403], [4.562, 0.267, 6.67], [6.863, 2.815, 7.735], [9.182, 5.137, 11.552], [10.076, 0.984, 12.45], [9.459, 6.43, 10.567], [6.374, 7.379, 10.207], [1.737, 2.535, 6.336], [1.404, 1.349, 7.412], [3.181, 6.99, 6.915], [0.146, 6.942, 9.578], [0.522, 5.616, 8.744], [4.098, 9.515, 7.536], [1.045, 10.211, 15.636], [3.467, 9.786, 13.338], [2.936, 9.624, 8.688], [5.341, 8.984, 8.425], [10.031, 4.957, 6.366], [9.856, 9.752, 10.515], [1.696, 6.51, 6.514], [0.275, 0.475, 11.126], [3.707, 8.699, 10.893], [5.164, 6.901, 12.343], [3.284, 7.019, 8.55], [5.412, 4.876, 8.421], [3.326, 10.052, 11.745], [0.459, 1.594, 9.94], [8.081, 4.035, 10.956], [1.871, 3.975, 7.104], [5.755, 2.903, 10.06], [6.883, 3.196, 6.14], [1.383, 7.746, 14.116], [2.955, 4.016, 14.66], [3.531, 8.483, 6.413], [3.131, 4.141, 16.282], [0.426, 2.668, 5.38], [4.146, 6.733, 13.542], [5.512, 3.273, 8.535], [0.095, 1.511, 8.368], [8.096, 7.768, 14.613], [7.903, 3.321, 16.523], [1.078, 9.364, 14.256], [1.702, 7.208, 15.598], [6.562, 4.777, 6.011], [4.5, 0.699, 11.552], [8.509, 1.165, 14.85], [9.349, 9.433, 8.992], [9.449, 0.382, 8.27], [4.343, 6.039, 6.335], [8.344, 2.953, 5.533], [5.955, 0.434, 12.3], [5.701, 0.733, 13.951], [8.45, 5.737, 12.918], [0.892, 5.282, 7.206], [4.426, 1.811, 6.293], [4.299, 2.592, 7.716], [5.72, 2.302, 5.445], [7.153, 2.372, 22.117], [0.786, 2.977, 18.651], [1.9, 1.228, 22.536], [-0.05, 8.834, 18.397], [3.652, 2.379, 22.117], [5.233, 10.315, 18.888], [6.676, 1.428, 15.764], [1.897, 6.482, 22.544], [0.15, 3.632, 20.538], [8.9, 8.922, 22.486], [4.755, 7.437, 14.864], [-0.089, 9.551, 16.553], [3.95, 4.102, 18.255], [5.405, 1.228, 22.54], [2.642, 2.164, 18.298], [2.628, 7.205, 13.221], [1.911, 4.69, 18.895], [7.554, 2.855, 18.544], [9.615, 2.139, 18.062], [0.148, 6.157, 20.73], [3.648, 7.632, 22.114], [9.808, 2.637, 15.887], [8.901, 10.29, 21.008], [6.418, 7.679, 15.814], [7.042, 9.525, 18.207], [0.256, 6.839, 17.927], [8.877, 6.012, 17.318], [5.708, 7.876, 17.727], [8.898, 6.48, 22.547], [0.149, 2.375, 22.117], [5.401, 10.293, 21.012], [6.978, 5.754, 16.321], [5.4, 6.484, 22.544], [3.358, 2.556, 14.11], [7.266, 1.044, 17.681], [8.382, 7.866, 17.713], [7.152, 0.907, 20.719], [5.399, 3.67, 22.492], [8.901, 3.667, 22.5], [1.899, 10.296, 21.008], [1.897, 8.923, 22.48], [0.149, 8.883, 20.527], [7.151, 7.629, 22.116], [0.149, 0.91, 20.722], [8.9, 5.039, 21.025], [7.159, 3.63, 20.538], [5.396, 8.924, 22.486], [3.502, 6.212, 17.638], [3.651, 8.884, 20.528], [0.764, 1.296, 15.516], [1.707, 5.785, 16.915], [1.756, 9.986, 18.777], [9.755, 3.132, 13.979], [3.758, 0.714, 14.642], [0.427, 4.036, 16.944], [7.155, 8.879, 20.53], [3.649, 6.156, 20.731], [6.035, 3.384, 14.954], [3.653, 0.91, 20.724], [5.4, 5.044, 21.022], [1.902, 3.669, 22.492], [5.338, 5.388, 18.977], [8.711, 4.701, 18.833], [4.716, 0.956, 16.392], [0.148, 7.631, 22.114], [9.535, 5.747, 15.44], [3.482, 10.858, 18.014], [8.899, 1.223, 22.538], [8.932, 10.004, 18.964], [7.152, 6.156, 20.73], [1.897, 5.042, 21.021], [3.652, 3.632, 20.535], [7.025, 1.63, 11.906], [5.407, 4.029, 13.706], [8.628, 9.605, 15.104], [6.896, 9.657, 16.126], [5.635, 3.047, 18.021], [0.356, 4.03, 13.32], [5.718, 5.726, 10.967], [5.88, 4.049, 12.308], [4.86, 6.68, 18.215], [2.605, 10.207, 16.187], [0.0, 7.205, 13.495], [6.854, 4.289, 15.87], [4.105, 5.047, 13.951], [9.313, 1.695, 13.497], [5.891, 8.06, 11.53]]}, "run_times": ["melt and quench of 2 cells with the learned potential PET-MAD, 64 runs (159 atoms): 2,230 to 5,603 s each on 4 vCPUs (AMD EPYC, Intel Xeon).", "r²SCAN relaxation, 128 runs (159 atoms): 107 to 1,411 s each on 16 vCPUs (AMD EPYC, Intel Xeon).", "HSE06 single point, 4 runs (159 atoms): 487 to 757 s each on 16 vCPUs (AMD EPYC, Intel Xeon)."]}